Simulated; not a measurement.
{"formula": "Ag2CdSnSe3S", "space_group": "Cm", "property": "point defect", "of": {"defect": "S vacancy"}, "method": {"name": "DD-RSH-CAM supercell at one k-point, with the atoms held where r²SCAN+rVV10 left them after a search in PBEsol, and corrected for its size", "program": "VASP 6.6.1, with our DFT code for the band gap and the permittivities, our DFT code for the step to the valence-band top, and pydefect 0.10.1 for the correction", "known_error": "Seven anion vacancies' levels were 0.2 eV from measured ones on average. Any check of this hybrid's levels against measurement, here or in the notes, used r²SCAN's step from the supercell's highest filled level to the valence-band top. None was repeated with the hybrid's own step, which is used here. That step is calculated in our DFT code, and is taken to be the same in VASP."}, "notes": ["Those differ slightly, which adds to the error of any difference between the runs, and can by itself fail a check.", "Charges from +2 to 0 were calculated, in a supercell of 48 atoms whose images lie 11.2 Å apart. There, at one mean-value k-point, away from Γ, VASP relaxed seven defect structures with PBEsol, and then, with r²SCAN+rVV10, the best at each charge that the defect held. A relaxation stops, often at its first step in the second functional, once it is predicted to gain under 4 meV more in the first or 8 meV in the second, and that gain is counted. One that runs out of steps may have up to 50 meV left. The size correction (after Kumagai and Oba) uses a static permittivity of 9.9 to 11.5 by axis, from our DFT code's perturbation theory with r²SCAN. That functional gives this crystal a direct gap of only 0.28 eV, so the permittivity is a rough one, from a coarse k-mesh that avoids the points of high symmetry.", "Only the nearest neighbours are listed, so longer bonds may be left out.", "The remaining notes are on the crystal's structure and ground state.", "r²SCAN+rVV10 puts Cu's and Ag's filled d levels too high, so such a compound's gap is typically 0.6 to 1.1 eV too narrow, and can close."], "caution": "Some of these results are doubtful; see the notes after them.", "values": {"host_band_gap_eV": 1.11, "stable_charges": [2, 0], "further_charges_may_be_stable": true, "transition_levels": [{"charges": "+2/0", "above_valence_band_eV": 0.33, "below_conduction_band_eV": 0.78}]}, "structure": {"cell": {"a": 8.29, "b": 8.4, "c": 7.368, "beta": 123.9}, "sites": [["Ag", "4b", 0, 0.2329, 0], ["Cd", "2a", 0.4971, 0, 0.4806], ["Sn", "2a", 1.0028, 0, 0.4867], ["Se", "2a", 0.6324, 0, 0.2278], ["Se", "4b", 0.1202, 0.2434, 0.7351], ["S", "2a", 0.1245, 0, 0.253]], "relaxed_in": "r²SCAN+rVV10", "starting_structure": "a calculated one from the Open Quantum Materials Database"}, "ground_state": {"method": "r²SCAN+rVV10", "program": "our DFT code", "energy_above_hull_meV_per_atom": 18, "magnetic_order": "none"}, "notes_on_the_results": {"notes": ["VASP then ran DD-RSH-CAM on three of the defect's structures and on the perfect cell, with the atoms held. Those are the states that were stable in r²SCAN or might become so, and the hybrid hasn't tested any other charge. The valence-band top is the perfect cell's highest level, moved by DD-RSH-CAM's own step from its k-point to the true top, and the gap of 1.1 eV is DD-RSH-CAM's by our DFT code. These values leave out spin–orbit coupling, which narrows the ground state's gap by 0.03 eV. The step from the perfect cell's highest filled level to the valence-band top is 0.23 eV, by two DD-RSH-CAM runs in our DFT code on r²SCAN+rVV10's structures: the perfect supercell at its one k-point, and the crystal's own cell on a k-mesh. Having only one k-point shifts that level, usually downwards through the exact exchange, and counting the step from it cancels that error. DD-RSH-CAM's share of exact exchange falls from 100% at short range to 11% at long range, which is the inverse of the crystal's electronic permittivity, and is half way between at 0.4 Å.", "As the Fermi level rises through the gap, the defect's charge goes from +2 to 0. (+2/0) lies 0.33 eV above the valence-band top and 0.78 eV below the conduction-band bottom. It takes more than one electron at once (negative U), and there the charge +1 lies 0.34 eV higher. No negative state was found to be stable in the gap.", "Counting from the valence-band top, the study from r²SCAN+rVV10's energies, in HSE06's gap of 0.8 eV, has (+2/0) at 0.12 eV. That puts (+2/0) 0.70 eV below HSE06's conduction-band bottom.", "At a charge of +2, one Sn atom nearby moves 1.2 Å away from the site, and then has 3 Se at 2.51 Å and 1 Ag at 2.93 Å. At a charge of 0, its nearest Sn (at first 2.43 Å away) moves about 0.6 Å inwards, its 2 nearest Ag (at first 2.49 Å away) move about 0.75 Å outwards, and its nearest Cd (at first 2.56 Å away) moves about 0.8 Å outwards.", "No run was made at a negative charge, since the search stops where PBEsol shows no level of the defect's own for more electrons, so such a state isn't ruled out."]}, "run_times": {"this_property": ["Our DFT code, r²SCAN DFPT permittivity and Born charges with their ground state (8 atoms, 180 k-points, further k-points of its own for the field's response): 6.3 min on 4 vCPUs (Intel Xeon 6975P-C).", "Our DFT code, RPA@r²SCAN dielectric matrix at one q-point with its ground state (8 atoms, 4 k-points, 888 empty bands, 150 eV screening cutoff): 22 s on 16 vCPUs (AMD EPYC).", "Our DFT code, DD-RSH-CAM single point (8 atoms, 75 k-points): 92 s on 16 vCPUs (AMD EPYC).", "Our DFT code, DD-RSH-CAM's screened stand-in single point with band energies (8 atoms, 75 k-points, bands at 1 k-point): 2.8 min on 16 vCPUs (AMD EPYC).", "Our DFT code, r²SCAN single point, 2 runs (8 atoms): 12 s (45 k-points) and 30 s (180 k-points) on 4 vCPUs (AMD EPYC).", "Our DFT code, r²SCAN single point with band energies (8 atoms, 120 k-points, bands at 172 k-points): 19 s on 16 vCPUs (AMD EPYC).", "Our DFT code, r²SCAN single point with band energies, 2 runs (8 atoms): 17 s (100 k-points, bands at 4 k-points) and 21 s (120 k-points, bands at 5 k-points) on 4 vCPUs (AMD EPYC).", "Our DFT code, HSE06 single point with band energies, 2 runs (8 atoms, 75 k-points): 1.8 min (bands at 1 k-point) and 2.6 min (bands at 5 k-points) on 16 vCPUs.", "Our DFT code, HSE06 single point (8 atoms, 75 k-points): 2.3 min on 16 vCPUs (Intel Xeon).", "Our DFT code, r²SCAN DFPT permittivity and Born charges with their ground state (8 atoms, 45 k-points): 2.2 min on 16 vCPUs (AMD EPYC).", "Our DFT code, r²SCAN DFPT Γ-point phonons with their ground state (8 atoms, 45 k-points): 7.6 min on 16 vCPUs (AMD EPYC).", "pydefect, finite-size charge corrections, 11 runs: 2 to 3 s each on 4 vCPUs, summing to 25 s.", "Our DFT code, DD-RSH-CAM single point of the perfect supercell for the step to the valence-band top (48 atoms, 1 k-point): 16 s on 16 vCPUs (Intel Xeon).", "Our DFT code, DD-RSH-CAM single point with band edges for the step to the valence-band top (8 atoms, 100 k-points): 20 s on 16 vCPUs (Intel Xeon).", "Its runs, timed or not, include those on the perfect crystal, and the semilocal search for the defect's structures."]}}